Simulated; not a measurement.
{"formula": "Ti6Pd5Ge", "space_group": "Cmmm", "property": "plasma frequency and Fermi velocity", "method": {"name": "r²SCAN", "program": "The DFT code and BoltzTraP2 26.3.1", "known_error": "In our tests on 28 metals, its plasma frequencies missed the measured ones by 13% in the median and were mostly too high, most of all in the magnets Fe and FeSn, at 1.7 and 2.6 times the measured."}, "notes": ["BoltzTraP2 interpolated the bands from 1748 irreducible k-points. The sums over the Fermi surface are at 300 K, without spin–orbit coupling. The plasma frequency is Drude's, unscreened. All electrons are taken to have one mean free path λ, which isn't calculated. Correlations that make electrons heavier are left out.", "These are the figures of the magnetic order that is given, and can change much with that order.", "The remaining notes are on the crystal's structure and ground state.", "r²SCAN can give a metal moments that are too large, or that the real one lacks, and can choose the wrong order."], "caution": "The crystal's structure or ground state is in some doubt; see the notes after the results.", "structure": {"cell": {"a": 4.002, "b": 12.113, "c": 7.683}, "sites": [["Ti", "4k", 0, 0, 0.2501], ["Ti", "8n", 0, 0.3338, 0.2505], ["Pd", "2b", 0.5, 0, 0], ["Pd", "4i", 0, 0.1672, 0], ["Pd", "4j", 0, 0.1662, 0.5], ["Ge", "2c", 0.5, 0, 0.5]], "relaxed_in": "r²SCAN", "starting_structure": "a calculated one from the Alexandria database"}, "values": {"plasma_frequency_eV": 2.88, "rms_fermi_velocity_1e5_m_per_s": 2.59, "resistivity_times_mean_free_path_1e-16_ohm_m2": 16.4, "lowest_plasma_frequency_eV": 2.66, "highest_plasma_frequency_eV": 3.13, "resistivity_times_mean_free_path_along_best_axis_1e-16_ohm_m2": 13.6, "resistivity_times_mean_free_path_along_worst_axis_1e-16_ohm_m2": 20.6}, "ground_state": {"method": "r²SCAN", "program": "dft", "energy_above_hull_meV_per_atom": 66, "magnetic_order": "antiferromagnetic", "kind_of_order_is_decided_in_this_method": false}, "notes_on_the_results": {"notes": ["The plasma frequency is 3.13 eV along a, 2.83 along b and 2.66 along c, with a root mean square of 2.88. On their own k-mesh, these sums have 0.73 states per eV and atom at the Fermi level.", "The resistivity times λ is 13.6 × 10⁻¹⁶ Ω m² along a, 16.4 along b and 20.6 along c, with a harmonic mean of 16.4.", "The remaining notes are on the crystal's structure and ground state.", "The magnetic order is undecided, since the lowest states are too close to rank with confidence."]}, "run_times": {"this_property": ["r²SCAN single point with band energies, 22 runs (24 atoms, 300 k-points, spin-polarised): from 47 s (bands at 50 k-points) to 4.7 min (bands at 250 k-points) on 16 vCPUs, summing to 51 min.", "BoltzTraP2, band interpolation and Boltzmann transport, 5 runs (24 atoms, 38 bands): from 5 s (50 irreducible k-points) to 26 s (1,748 irreducible k-points) on 4 vCPUs (AMD EPYC), summing to 54 s.", "Together these used 14 vCPU-hours."]}}